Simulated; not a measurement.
{"formula": "La6OsO12", "space_group": "R-3", "property": "band gap", "method": {"name": "HSE06, without phonons or spin–orbit coupling", "program": "dft", "known_error": "In our one test on a magnet of a 4d or 5d metal HSE06's gap was about 2 eV wider than the measured one, and in 44 magnetic insulators of 3d metals it missed by 0.7 eV on average."}, "notes": ["The least direct gap is taken within one spin.", "HSE06's band edges were sought on its k-mesh, at points where the ground state's bands lie at or near their edges, and where its own levels pointed to a narrower gap. So a place that symmetry doesn't fix is usually taken from those bands, and is only rough.", "Spin–orbit coupling, which is left out, may change this gap.", "Coordinates of k are in the reciprocal axes of the conventional cell.", "The remaining notes are on the crystal's structure and ground state.", "The magnetic orders were compared without spin–orbit coupling, which is strong on Os, and can change which is lowest.", "r²SCAN can choose the wrong magnetic order, or give one to a crystal that really has none."], "caution": "Some of these results are doubtful; see the notes after them.", "structure": {"cell": {"a": 10.306, "c": 9.927}, "sites": [["La", "18f", 0.0478, 0.2557, 0.649], ["Os", "3a", 0, 0, 0], ["O", "18f", 0.0374, 0.2279, 0.4048], ["O", "18f", 0.0411, 0.1761, 0.8944]], "relaxed_in": "r²SCAN", "starting_structure": "a calculated one from the Open Quantum Materials Database"}, "values": {"band_gap_eV": 1.49, "gap_type": "indirect", "valence_top_at": "near k = (0.55, 0.04, 0.23)", "conduction_bottom_at": "zone-boundary point k = (0, 1, 0.5)", "least_direct_gap_eV": 1.52, "least_direct_gap_at": "zone-boundary point k = (0.5, 0, 0.5)", "band_gap_with_spin_orbit_eV": null}, "ground_state": {"method": "r²SCAN", "program": "dft", "energy_above_hull_meV_per_atom": 3, "band_gap_eV": 0.32, "band_gap_with_spin_orbit_eV": 0.34, "magnetic_order": "ferromagnetic", "kind_of_order_is_decided_in_this_method": false}, "notes_on_the_results": {"notes": ["Both edges belong to the majority spin.", "HSE06 can hold up moments and open a false gap in a compound of a 4d or 5d metal that is really a metal, as many ruthenates and molybdates are.", "HSE06 with spin–orbit coupling isn't set up here for magnets. The change that the coupling makes in r²SCAN would leave a gap of 1.51 eV, but what it does to this partly filled shell there needn't hold in HSE06.", "The remaining notes are on the crystal's structure and ground state.", "The magnetic order is undecided, since the lowest states are too close to rank with confidence.", "A distortion to a lower symmetry strains the crystal by up to 0.5% and shifts atoms by up to 0.05 Å, which is averaged out in the structure that is given."]}, "run_times": {"this_property": ["HSE06 single point with band energies (19 atoms, 3×3×3 k-mesh, bands at 8 k-points, spin-polarised): 70 s on 16 vCPUs (AMD EPYC)."]}}